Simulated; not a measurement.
{"formula": "Fe2Ti3P6O24Te", "space_group": "P1", "property": "Bader charges", "method": {"name": "r²SCAN+U (U = 2.5 eV on Fe and 1.4 eV on Ti), with Bader's analysis of the density", "program": "our DFT code", "known_error": "In our tests on over 100 crystals, our DFT code's and VASP's mean charges of an element differed by 0.01 e in the median, and by about 0.3 e at most, in perchlorates, where our DFT code's match a calculation with all the electrons."}, "notes": ["Sites are numbered by element in the order of the structure's list, and are given only where an element's atoms differ by 0.05 e or more.", "A Bader charge is not an oxidation state: in a salt it's usually smaller, and in an alloy it also counts how the atoms share the space.", "Our own script averages the atoms' charges, and gives any maximum of the density on a bond between two like atoms of a non-metal or metalloid to those atoms.", "The values leave out spin–orbit coupling.", "The remaining notes are on the crystal's structure and ground state.", "In our tests on oxides, the gap in r²SCAN with a U missed measured ones by 0.5 eV on average, and was about as often too wide as too narrow.", "r²SCAN+U can choose the wrong magnetic order, or give one to a crystal that really has none.", "With a U, an order of the d orbitals can distort a crystal far more than it really does."], "caution": "The crystal's structure or ground state is in some doubt; see the notes after the results.", "values": {"mean_charges_e": {"Fe": 1.57, "Ti": 2.29, "P": 3.9, "O": -1.5, "Te": 2.56}, "charges_of_unlike_sites_e": {"Ti1": 2.18, "Ti2": 2.49, "Ti3": 2.19, "O1": -1.52, "O2": -1.47, "O3": -1.45, "O4": -1.46, "O5": -1.52, "O6": -1.52, "O7": -1.49, "O8": -1.46, "O9": -1.52, "O10": -1.53, "O11": -1.48, "O12": -1.45, "O13": -1.54, "O14": -1.53, "O15": -1.48, "O16": -1.48, "O17": -1.52, "O18": -1.46, "O19": -1.53, "O20": -1.48, "O21": -1.53, "O22": -1.52, "O23": -1.45, "O24": -1.52}, "mean_basin_volumes_Å3": {"Fe": 11.3, "Ti": 7.7, "P": 2.8, "O": 15.3, "Te": 14.7}}, "structure": {"cell": {"a": 8.452, "b": 8.508, "c": 8.532, "alpha": 61.63, "beta": 61.89, "gamma": 61.89}, "sites": [["Fe", "1a", 0, 0, 0], ["Fe", "1a", 0.4969, 0.504, 0.4969], ["Ti", "1a", 0.1396, 0.1406, 0.1373], ["Ti", "1a", 0.3479, 0.3474, 0.352], ["Ti", "1a", 0.6446, 0.6477, 0.6439], ["P", "1a", 0.0628, 0.447, 0.7421], ["P", "1a", 0.2418, 0.9478, 0.5429], ["P", "1a", 0.4429, 0.7433, 0.0639], ["P", "1a", 0.5413, 0.2457, 0.9499], ["P", "1a", 0.7423, 0.0595, 0.4414], ["P", "1a", 0.944, 0.5374, 0.249], ["O", "1a", 0.0564, 0.2587, 0.9021], ["O", "1a", 0.0647, 0.589, 0.8041], ["O", "1a", 0.0762, 0.9395, 0.7392], ["O", "1a", 0.1083, 0.4882, 0.3125], ["O", "1a", 0.1797, 0.9816, 0.3877], ["O", "1a", 0.2512, 0.9019, 0.0561], ["O", "1a", 0.257, 0.414, 0.5858], ["O", "1a", 0.2996, 0.113, 0.5018], ["O", "1a", 0.389, 0.1823, 0.9754], ["O", "1a", 0.3995, 0.7586, 0.5717], ["O", "1a", 0.4051, 0.5824, 0.2523], ["O", "1a", 0.4888, 0.3024, 0.1189], ["O", "1a", 0.5258, 0.6789, 0.8962], ["O", "1a", 0.5696, 0.4063, 0.7636], ["O", "1a", 0.5763, 0.8057, 0.0788], ["O", "1a", 0.5832, 0.2515, 0.4123], ["O", "1a", 0.6732, 0.8975, 0.5033], ["O", "1a", 0.7383, 0.0819, 0.9451], ["O", "1a", 0.7527, 0.5642, 0.4057], ["O", "1a", 0.8055, 0.0513, 0.5868], ["O", "1a", 0.9001, 0.5208, 0.6709], ["O", "1a", 0.9012, 0.0623, 0.2516], ["O", "1a", 0.9415, 0.7334, 0.0847], ["O", "1a", 0.9756, 0.3871, 0.1818], ["Te", "1a", 0.8466, 0.8423, 0.8527]], "relaxed_in": "r²SCAN+U (U = 2.5 eV on Fe and 1.4 eV on Ti)", "starting_structure": "a calculated one from the Materials Project"}, "ground_state": {"method": "r²SCAN+U", "program": "our DFT code", "energy_above_hull_meV_per_atom": 89, "magnetic_order": "ferrimagnetic", "kind_of_order_is_decided_in_this_method": false}, "notes_on_the_results": {"notes": ["The remaining notes are on the crystal's structure and ground state.", "The crystal's relaxation moved far from the starting structure.", "The crystal's relaxation began in space group R3 with 36 atoms in the primitive cell, and didn't keep that symmetry.", "The magnetic order is undecided, since the lowest states are too close to rank with confidence."]}, "run_times": {"this_property": ["Our DFT code, r²SCAN+U single point with Bader charges (36 atoms, 144 k-points, spin-polarised): 4.8 min on 16 vCPUs (AMD EPYC)."]}}